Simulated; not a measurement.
{"series": "N in place of O, in a stack of amorphous Ta₂O₅ between TiN(001) electrodes with 5.2 more O per nm², by its depth", "what_changes": "its depth", "about": "These values are gathered from the members' own records, and the series may have further members that aren't given here. A pair of members is compared in the methods that have both. The methods disagree on it if two put it in opposite orders, each by more than any stated margin, and it's otherwise too close to tell if one is within that margin. Signs are counted likewise. A percentage is null where the mean size is within the margin. Agreement between methods doesn't show that they're right.", "quantities": [{"quantity": "the formation energy at the electrode's Fermi level, with atoms from their elements, in eV", "methods_and_checks": ["Plane-wave PAW DFT, with waves that fade out about a cutoff of 510 eV and end at 561, a shifted 2×2×1 k-mesh and 0.2 eV of Gaussian smearing, extrapolated to none. The meta-GGA r²SCAN relaxed all the atoms, and so did the screened hybrid HSE06 for a defect that was put over 3.5 Å into the oxide. The other values, with the meta-GGA LAK's and the GGA PBEsol's, are single points on r²SCAN's structures. Each functional's last run had a search for lower electronic states, and a free spin unless a note says otherwise. A hybrid gives the oxide the widest gap of these, and is the least suited to the metal. Against 10 measured barriers for electrons, in stacks with stoichiometric interfaces, HSE06 was 1.34 eV off on average (42% of their size), mostly too low. That failed our check, as it did no better between like cases than predicting no change. Against 8 measured barriers for electrons, in stacks with oxidised interfaces, HSE06 was 0.80 eV off on average (25% of their size), mostly too low. That failed our check, as it did no better between like cases than predicting no change. A defect's shift of the barrier had the measured sign in 9 of 9 cases in HSE06, as a median over sites, though 7 of those medians were under 0.1 eV. No formation energy or size of a shift was checked. The members also differ in their sites' own bonding. The cell is neutral, so any charge on the defect comes from the electrodes, whose Fermi level sets it. Every value is for this cell's 8.6 × 10¹³ defects per cm², with no correction to a lone defect. Inside the oxide that density favours smaller charges, lowers a positive defect's levels and raises a negative one's. No value has vibrations or temperature."], "members": [{"member": "2.0 Å from the electrode's outer plane at interface 1, where O234 had one Ta and one Ti", "HSE06": 3.69, "LAK": 3.64, "r²SCAN": 3.68, "PBEsol": 3.7}, {"member": "9.9 Å from the electrode's outer plane at interface 1, in the amorphous Ta₂O₅, where O140 had two Ta", "note": "Its charge state is −1 in HSE06, LAK and r²SCAN.", "HSE06": 3.95, "LAK": 3.51, "r²SCAN": 3.94}], "agreement": {"margin": 0.05, "all methods": {"on_each_member's_sign": {"agree": 2, "disagree": 0}, "on_each_pair's_order": {"agree": 0, "disagree": 1}}, "LAK against HSE06": {"on_each_member's_sign": {"agree": 2, "disagree": 0}, "on_each_pair's_order": {"agree": 0, "disagree": 1}, "mean_difference": -0.245, "mean_absolute_difference_as_percent_of_the_mean_size": 6.4, "mean_absolute_difference_in_changes_between_members_as_percent_of_their_mean_size": 150.0}, "r²SCAN against HSE06": {"on_each_member's_sign": {"agree": 2, "disagree": 0}, "on_each_pair's_order": {"agree": 1, "disagree": 0}, "mean_difference": -0.01, "mean_absolute_difference_as_percent_of_the_mean_size": 0.3, "mean_absolute_difference_in_changes_between_members_as_percent_of_their_mean_size": 0.0}}}]}